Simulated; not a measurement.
{"formula": "Hf3Sn2S8", "space_group": "C2/m", "property": "band gap under pressure", "method": {"name": "r²SCAN, from cells of slightly less and more volume with the shape and atoms relaxed, at 0 K", "program": "dft", "known_error": "In our tests of r²SCAN on nine mostly stiff crystals without moments, the gap's dE/d ln V was on average 1.0 eV from the measured one and its dE/dP 7 meV per GPa, though a soft crystal's error per GPa can be many times that."}, "notes": ["The slopes leave out spin–orbit coupling, which can change them."], "caution": "Some of these results are doubtful; see the notes after them.", "values": {"gap_slope_with_pressure_meV_per_GPa": null, "gap_slope_with_log_volume_eV": null, "least_direct_gap_slope_with_log_volume_eV": null, "hydrostatic_bulk_modulus_GPa": null}, "structure": {"cell": {"a": 14.277, "b": 7.403, "c": 6.442, "beta": 108.07}, "sites": [["Hf", "2a", 0, 0, 0], ["Hf", "4h", 0, 0.2565, 0.5], ["Sn", "4i", 0.2902, 0, 0.8552], ["S", "4i", 0.1021, 0, 0.3994], ["S", "4i", 0.3886, 0, 0.5552], ["S", "8j", 0.1069, 0.2353, 0.8976]], "relaxed_in": "r²SCAN", "starting_structure": "a calculated one from the Alexandria database"}, "ground_state": {"method": "r²SCAN", "program": "dft", "energy_above_hull_meV_per_atom": 64, "band_gap_eV": 0.88, "band_gap_with_spin_orbit_eV": 0.87, "magnetic_order": "none"}, "notes_on_the_results": {"notes": ["With 2% less and more volume (steps of 0.02 in ln V), and the shape and atoms relaxed, the pressure changes by +0.56 and −0.38 GPa, which is a bulk modulus of 23.5 GPa. Each 1% of volume changes a by 0.74%, b by 0.17% and c by 0.09%, and the angles too. Since layers, chains and molecules are too easily squeezed without dispersion forces, that modulus can't be trusted, and nor can a slope per GPa, so neither counts as a result.", "The r²SCAN gap changes by −22 meV when squeezed and by +31 meV when stretched. Those make no single slope. The squeezed side alone gives a dE/d ln V of 1.08 eV and the stretched side 1.55, and neither counts as a result.", "The least direct gap changes by −13 meV when squeezed and by +22 meV when stretched. Those make no single slope. The squeezed side alone gives a dE/d ln V of 0.66 eV and the stretched side 1.11, and neither counts as a result.", "The remaining notes are on the crystal's structure and ground state.", "At its size, the gap in r²SCAN is typically 20 to 40% too narrow, by our tests, and can be under half the real one."]}, "run_times": {"this_property": ["r²SCAN relaxation in a fixed cell, 9 runs (13 atoms, 135 k-points): from 10 s (1 step) to 26 s (6 steps) on 16 vCPUs (AMD EPYC), summing to 3.2 min.", "r²SCAN single point with band energies, 3 runs (13 atoms, 75 k-points, bands at 48 k-points): 9 to 11 s each on 16 vCPUs (AMD EPYC), summing to 31 s.", "Together these used 60 vCPU-minutes."]}}